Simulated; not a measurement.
{"formula": "MnZnGa2", "space_group": "P4/mmm", "property": "relaxed structure and formation energy", "method": {"name": "r²SCAN", "program": "dft", "known_error": "On magnetic metals in our tests, it missed measured formation enthalpies by 0.08 eV per atom and volumes by 2% on average. Its competing phases and elements may have used any of our builds. Put on one zero, their energies agreed within 0.13 meV per atom in nine of ten, but about one magnetic run in fifty ended in another state."}, "notes": ["A learned potential took the relaxation's first steps, and DFT finished it. No distortion of lower symmetry was looked for, except any that an order of spins or orbitals brings, so the crystal may be unstable against one.", "The hull is built from a list of measured and predicted phases of these elements, in the same method. Most of those were relaxed by a learned potential and then loosely by DFT, which in a few left the potential's cell as it was.", "In our tests the cohesive energies of 22 transition metals missed by 0.4 eV per atom on average, and a compound carries its elements' errors in proportion.", "The states at the Fermi level are averaged over about 0.1 eV.", "The formation energy is relative to antiferromagnetic δ-Mn (lower in r²SCAN than its usual form), hcp Zn and α-Ga.", "Our list of phases has no other structure of this formula, so none was compared.", "r²SCAN can give a metal moments that are too large, or that the real one lacks, and can choose the wrong order."], "structure": {"cell": {"a": 3.924, "c": 3.818}, "sites": [["Mn", "1a", 0, 0, 0], ["Zn", "1c", 0.5, 0.5, 0], ["Ga", "2e", 0, 0.5, 0.5]], "relaxed_in": "r²SCAN", "before_relaxation": {"source": "a calculated one from the Alexandria database", "space_group": "P4/mmm", "cell": {"a": 3.92, "c": 3.836}, "sites": [["Mn", "1a", 0, 0, 0], ["Zn", "1c", 0.5, 0.5, 0], ["Ga", "2e", 0, 0.5, 0.5]]}}, "values": {"formation_energy_eV_per_atom": -0.123, "energy_above_hull_meV_per_atom": 18, "cohesive_energy_eV_per_atom": 2.72, "band_gap_eV": 0.0, "states_at_fermi_level_per_eV_per_atom": 0.22, "unenhanced_sommerfeld_coefficient_mJ_per_K2_per_mol_of_atoms": 0.51, "density_g_per_cm3": 7.33, "volume_Å3_per_atom": 14.7, "magnetic_order": "antiferromagnetic", "kind_of_order_is_decided_in_this_method": true, "net_moment_μB_per_formula_unit": 0.0, "dimensions_of_bonding": 3, "is_polar": false, "nearest_neighbours_Å": {"Mn–Ga": 2.74, "Zn–Ga": 2.74}, "neighbours": {"Mn": "8 Ga at 2.74 Å and 4 Zn at 2.78 Å [cuboctahedron]", "Zn": "8 Ga at 2.74 Å and 4 Mn at 2.78 Å [cuboctahedron]", "Ga": "4 Mn at 2.74 Å, 4 Zn at 2.74 Å and 4 Ga at 2.78 Å [cuboctahedron]"}, "shortest_distances_of_other_pairs_Å": {"Mn–Mn": 3.82, "Zn–Zn": 3.82}, "lowest_mixture_of_other_formulas": [{"formula": "MnZn2Ga", "space_group": "P4/mmm", "share_of_atoms": 0.5, "formation_energy_eV_per_atom": -0.127, "structure_is_from": "Alexandria"}, {"formula": "MnGa4", "space_group": "Im-3m", "share_of_atoms": 0.417, "formation_energy_eV_per_atom": -0.14, "structure_is_from": "the Materials Project"}, {"formula": "MnGa", "space_group": "P4/mmm", "share_of_atoms": 0.083, "formation_energy_eV_per_atom": -0.236, "structure_is_from": "the Materials Project"}], "energy_above_that_mixture_meV_per_atom": 18}, "run_times": {"relaxation_and_ground_state": ["The learned potential PET-OMat, first guess at the structure, which DFT may not use (4 atoms): 10 s on 4 vCPUs (AMD EPYC).", "r²SCAN single point, 11 runs (spin-polarised): from 5 s (4 atoms, 768 k-points, light settings) to 16 s (8 atoms, 7×7×7 k-mesh, light settings) on 4 vCPUs, summing to 92 s.", "r²SCAN relaxation (4 atoms, 640 k-points, spin-polarised, 5 steps): 25 s on 4 vCPUs (Intel Xeon).", "r²SCAN relaxation, 3 runs (spin-polarised): from 5 s (8 atoms, 9×9×9 k-mesh, 4 steps) to 9 s (4 atoms, 3,456 k-points, 5 steps) on 16 vCPUs (AMD EPYC), summing to 20 s.", "r²SCAN single point with band energies (8 atoms, 9×9×9 k-mesh, bands at 163 k-points, spin-polarised): 8 s on 16 vCPUs (AMD EPYC).", "Together these used 16 vCPU-minutes."]}}